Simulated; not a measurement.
{"formula": "MgGa2Te4", "space_group": "I-42m", "property": "spin–orbit splittings at the band edges", "method": {"name": "r²SCAN with spin–orbit coupling", "program": "dft", "known_error": "In our tests on 11 semiconductors with no atom heavier than tellurium, r²SCAN's split-off energies were typically 5% under the measured ones (in Carrier and Wei, arXiv:cond-mat/0403409), while its gaps are usually too narrow, and its spin splittings have had only one test against measurement (Sakano et al., arXiv:1205.3005)."}, "notes": ["The bands, and so the gap, were made self-consistent with spin–orbit coupling, with no atom moved.", "The remaining notes are on the crystal's structure and ground state.", "Without spin–orbit coupling, a narrow gap in r²SCAN+rVV10 of a compound of Sb, Te, Hg or Tl can be too wide as well as too narrow.", "With spin–orbit coupling a gap in r²SCAN+rVV10 is usually too narrow, so it needn't be nearer the real one than the gap without."], "caution": "Some of these results are doubtful; see the notes after them.", "values": {"r²SCAN_gap_without_the_coupling_eV": 0.99, "r²SCAN_gap_with_the_coupling_eV": 0.74, "valence_top_at": "Γ", "conduction_bottom_at": "Γ", "valence_spin_splitting_meV": 0, "valence_spin_splitting_coefficient_α_eV_Å": 0.25, "conduction_spin_splitting_meV": 0, "conduction_spin_splitting_coefficient_α_eV_Å": 0.25}, "structure": {"cell": {"a": 5.957, "c": 12.484}, "sites": [["Mg", "2a", 0, 0, 0], ["Ga", "4d", 0, 0.5, 0.25], ["Te", "8i", 0.2255, 0.2255, 0.3773]], "relaxed_in": "r²SCAN+rVV10", "starting_structure": "a calculated one from the Alexandria database"}, "ground_state": {"method": "r²SCAN+rVV10", "program": "dft", "energy_above_hull_meV_per_atom": 19, "magnetic_order": "none"}, "notes_on_the_results": {"notes": ["Without the coupling, the valence edge at Γ has three levels within 349 meV. With it, the second pair of levels there lies 183 meV lower than the first, and the third 948 meV lower. The closest fit to one threefold level has a split-off energy of 800 meV. That doesn't count as a value, since levels so far apart may be unrelated, and fit by chance.", "Without the coupling, the conduction edge isn't a threefold level that lies clear of the other bands, so it gets no split-off energy.", "Spins at the valence edge: the band's two branches lie within 1 meV of each other. Near Γ they part by 2αk, with a linear coefficient α of 0.25 eV Å across [0 0 1] and next to nothing along it. The two branches carry next to no spin.", "Spins at the conduction edge: the band's two branches lie within 1 meV of each other. Near Γ they part by 2αk, with a linear coefficient α of 0.25 eV Å across [0 0 1] and next to nothing along it. The spins turn the opposite way to k as k goes round the point, in Dresselhaus's pattern. Their component along any one axis makes up at most 50% of their squared length, with each direction of k weighted by its splitting squared. Rashba's pattern makes up 0% of the spins' squared length, with the same weights.", "The remaining notes are on the crystal's structure and ground state.", "The crystal lies 19 meV per atom above another structure of this formula, one built by analogy with a form of ZnGa₂Te₄, in space group I-4."]}, "run_times": {"this_property": ["r²SCAN single point, 2 runs (7 atoms): 7 s (75 k-points) and 10 s (200 k-points) on 4 vCPUs (AMD EPYC).", "r²SCAN single point with band energies, 2 runs (7 atoms, 147 k-points): 9 s (bands at 3 k-points) and 18 s (bands at 70 k-points) on 4 vCPUs (AMD EPYC).", "r²SCAN+SOC single point with band energies (7 atoms, 75 k-points, with a search for the band edges over many further k-points): 21 s on 16 vCPUs (AMD EPYC).", "Together these used 8.5 vCPU-minutes."]}}